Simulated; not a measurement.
{"formula": "Ti2In2N", "space_group": "R-3m", "property": "phonon-limited electrical resistivity", "method": {"name": "Harmonic phonons and their coupling to the electrons by linear response in r²SCAN, without spin–orbit coupling, and then the Boltzmann equation, whose result our own script scales to the converged plasma energy", "program": "dft", "known_error": "In our tests it gave 0.35 to 1.6 times the measured resistivities of 37 compounds, and typically 0.85 times."}, "notes": ["The mesh of phonons stands for a supercell 12 Å wide. The electrons' smearing of 0.4 eV, with which the phonons were calculated, can hide a weak charge-density wave. For the sums over the Fermi surface, the phonons and their coupling were interpolated onto a much denser mesh.", "The resistivity that is given without an axis is the inverse of the conductivity's mean over directions, the mean free path is a mean too, and the plasma energy a root mean square.", "Spin fluctuations are left out, and if they are strong here they would add to the resistivity.", "In our tests on 20 superconductors, λ in r²SCAN was typically 1.5 times the value inferred from experiment."], "caution": "Some of these results are doubtful; see the notes after them.", "structure": {"cell": {"a": 3.143, "c": 28.895}, "sites": [["Ti", "6c", 0, 0, 0.2964], ["In", "6c", 0, 0, 0.4513], ["N", "3a", 0, 0, 0]], "relaxed_in": "r²SCAN", "starting_structure": "a calculated one from the Alexandria database"}, "values": {"resistivity_300K_microohm_cm": 35, "resistivity_by_axis_300K_microohm_cm": {"a": 27, "c": 86}, "resistivity_rise_300K_percent_per_K": 0.4, "resistivity_77K_microohm_cm": 3.9, "resistivity_of_8nm_wire_along_best_of_three_axes_300K_microohm_cm": 45, "current_weighted_mean_free_path_300K_nm": 7.2, "drude_lifetime_300K_fs": 9.9, "electronic_thermal_conductivity_by_wiedemann_franz_300K_W_per_m_K": 21, "plasma_energy_eV": 3.8, "plasma_energy_by_axis_eV": {"a": 4.3, "c": 2.5}, "root_mean_square_fermi_speed_1e6_m_per_s": 0.4, "states_of_both_spins_at_fermi_level_per_eV_per_atom": 0.56, "electron_phonon_coupling_lambda": 0.59, "transport_electron_phonon_coupling": 0.48, "phonon_energy_below_which_half_of_the_transport_coupling_lies_meV": 26, "phonon_energy_below_which_half_of_the_resistivity_at_77K_lies_meV": 16}, "ground_state": {"method": "r²SCAN", "program": "dft", "energy_above_hull_meV_per_atom": 35, "magnetic_order": "none"}, "notes_on_the_results": {"notes": ["In μΩ cm, the resistivity is 1207 times the transport coupling, λ_tr, over the square of the plasma energy in eV, times 0.90 for how fully 300 K excites the phonons, and times 0.95 for the rest: the current favours the states that scatter least, and the bands change within kT of the Fermi level. The rise with temperature and the value at 77 K are by Ziman's formula, which at 77 K lay 10 to 80% above the full Boltzmann equation in our tests.", "The wire is a square one along a, the best of three directions at right angles, whose walls scatter every electron diffusely. Wires in other directions may differ: in our two tests on cubic metals, they gave up to 7% more in NiAl, and about twice as much in ReO₃.", "The mean free path isn't scaled to the converged plasma energy, and its convergence with the mesh for the Fermi surface wasn't checked. With an eighth of the points on the mesh for the Fermi surface, the resistivity comes out within 1%, and the wire's differs by under 1%. The full mesh's density of states is within 3% of the converged one. The phonons' own mesh wasn't refined. At q = (0, 0, 1.5) and q = (0.5, 0, 0.5) in the reciprocal axes of the cell that is given, where a distortion would double the primitive cell, the phonons are merely interpolated, so an instability there could be missed."]}, "run_times": {"this_property": ["r²SCAN single point, 2 runs (5 atoms): 4 s (98 k-points) and 7 s (1,024 k-points) on 4 vCPUs (AMD EPYC).", "r²SCAN relaxation (5 atoms, 432 k-points, 3 steps): 7 s on 4 vCPUs (AMD EPYC).", "r²SCAN DFPT electron–phonon coupling with its ground state, Boltzmann resistivity and Eliashberg equations (5 atoms, 432 k-points, 16-point q-mesh, 8,192-point fine k- and q-mesh): 15 min on 16 vCPUs (AMD EPYC).", "Together these used 4.0 vCPU-hours."]}}